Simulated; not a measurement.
{"formula": "RbGeSbTe3", "space_group": "P2_1/m", "property": "spin–orbit splittings at the band edges", "method": {"name": "r²SCAN with spin–orbit coupling", "program": "dft", "known_error": "In our tests on 11 semiconductors with no atom heavier than tellurium, r²SCAN's split-off energies were typically 5% under the measured ones (in Carrier and Wei, arXiv:cond-mat/0403409), while its gaps are usually too narrow, and its spin splittings have had only one test against measurement (Sakano et al., arXiv:1205.3005)."}, "notes": ["The bands, and so the gap, were made self-consistent with spin–orbit coupling, with no atom moved.", "The crystal has an inversion, which with time reversal keeps every level twofold, so no band's spins are split.", "Coordinates of k are in the reciprocal axes of the conventional cell.", "The remaining notes are on the crystal's structure and ground state.", "Without spin–orbit coupling, a narrow gap in r²SCAN+rVV10 of a compound of Sb, Te, Hg or Tl can be too wide as well as too narrow."], "values": {"r²SCAN_gap_without_the_coupling_eV": 0.78, "r²SCAN_gap_with_the_coupling_eV": 0.7, "valence_top_at": "near k = (0.5, 0.17, 0)", "conduction_bottom_at": "zone-boundary point k = (0, 0, 0.5)", "valence_spin_splitting_meV": 0, "valence_spin_splitting_coefficient_α_eV_Å": 0, "conduction_spin_splitting_meV": 0, "conduction_spin_splitting_coefficient_α_eV_Å": 0}, "structure": {"cell": {"a": 9.251, "b": 4.246, "c": 11.818, "beta": 111.51}, "sites": [["Rb", "2e", 0.2361, 0.25, 0.2879], ["Ge", "2e", 0.1164, 0.25, 0.549], ["Sb", "2e", 0.6323, 0.25, 0.1569], ["Te", "2e", 0.1112, 0.25, 0.7743], ["Te", "2e", 0.6203, 0.25, 0.9021], ["Te", "2e", 0.6699, 0.25, 0.4297]], "relaxed_in": "r²SCAN+rVV10", "starting_structure": "a calculated one from the Alexandria database"}, "ground_state": {"method": "r²SCAN+rVV10", "program": "dft", "energy_above_hull_meV_per_atom": 17, "magnetic_order": "none"}, "notes_on_the_results": {"notes": ["Without the coupling, neither edge is a threefold level that lies clear of the other bands, so no split-off energy is given."]}, "run_times": {"this_property": ["r²SCAN single point, 2 runs (12 atoms): 5 s (30 k-points) and 16 s (96 k-points) on 4 vCPUs (AMD EPYC).", "r²SCAN single point with band energies, 2 runs (12 atoms, 60 k-points): 13 s (bands at 29 k-points) and 20 s (bands at 118 k-points) on 16 vCPUs (Intel Xeon).", "r²SCAN single point with band energies, 2 runs (12 atoms, 60 k-points, bands at 20 k-points): 12 to 13 s each on 4 vCPUs (AMD EPYC).", "r²SCAN+SOC single point with band energies (12 atoms, 48 k-points, with a search for the band edges over many further k-points): 33 s on 16 vCPUs (Intel Xeon).", "Together these used 21 vCPU-minutes."]}}